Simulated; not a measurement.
{"formula": "Rb2Zn2TeO6", "space_group": "C2/m", "property": "band gap", "method": {"name": "HSE06, without phonons or spin–orbit coupling, but for the values that name the coupling", "program": "dft", "known_error": "In our tests on 31 oxides and halides of Zn, Cd, Ga, In, Ge, Sn or Sb, HSE06's gap was nearly always narrower than the measured one, by 0.55 eV on average."}, "notes": ["HSE06's band edges were sought on its k-mesh, at points where the ground state's bands lie at or near their edges, and where its own levels pointed to a narrower gap. So a place that symmetry doesn't fix is usually taken from those bands, and is only rough.", "The change that spin–orbit coupling makes to the gap is from HSE06 made self-consistent with it.", "Coordinates of k are in the reciprocal axes of the conventional cell."], "structure": {"cell": {"a": 5.446, "b": 9.248, "c": 6.854, "beta": 108.75}, "sites": [["Rb", "4g", 0, 0.1726, 0], ["Zn", "4h", 0, 0.3342, 0.5], ["Te", "2c", 0, 0, 0.5], ["O", "4i", 0.2432, 0, 0.3433], ["O", "8j", 0.2118, 0.1537, 0.6656]], "relaxed_in": "r²SCAN", "starting_structure": "a calculated one from the Alexandria database"}, "values": {"band_gap_eV": 3.92, "gap_type": "indirect", "valence_top_at": "near k = (0.23, 1, −0.19)", "conduction_bottom_at": "Γ", "least_direct_gap_eV": 4.0, "least_direct_gap_at": "Γ", "band_gap_with_spin_orbit_eV": 3.93, "least_direct_gap_with_spin_orbit_eV": 4.01}, "ground_state": {"method": "r²SCAN", "program": "dft", "energy_above_hull_meV_per_atom": 25, "band_gap_eV": 2.76, "band_gap_with_spin_orbit_eV": 2.77, "magnetic_order": "none"}, "run_times": {"this_property": ["HSE06 single point with band energies, 2 runs (11 atoms): 14 s (3×3×3 k-mesh, bands at 1 k-point) and 19 s (63 k-points, bands at 6 k-points) on 16 vCPUs (Intel Xeon).", "HSE06+SOC single point with band energies (11 atoms, 3×3×3 k-mesh, bands at 1 k-point): 4.0 min on 16 vCPUs (Intel Xeon).", "Together these used 73 vCPU-minutes."]}}